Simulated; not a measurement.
{"formula": "NaLiNi(PO4)F", "space_group": "P2_1/c", "property": "lattice thermal conductivity", "of": {"temperature_K": 600}, "method": {"name": "the phonons' Boltzmann equation with three-phonon, four-phonon and isotope scattering but none by spins, and wave-like tunnelling between branches, on forces from r²SCAN+U", "program": "The DFT code, phono3py 4.13 and FourPhonon 1.3, with our own scripts for the force constants", "known_error": "In our test of r²SCAN near 300 K on 7 crystals with such strongly damped phonons, it was typically a factor of 1.4 from the measured value, and mostly too low. None of those was a metal or a magnet, or held hydrogen."}, "notes": ["The conductivity is a mean over directions, for the perfect lattice as it is at 0 K, whether or not that survives to this temperature.", "The force constants were fitted to the forces in 70 randomly displaced supercells, with Born charges found by perturbation theory with PBEsol+U, on the crystal as relaxed in that, with a U of 6.2 eV on Ni.", "The forces are those of the ferromagnetic state that was calculated, at 0 K. Heat that the spins carry is left out, and so is their scattering of phonons. That scattering would lower the lattice's part, above all where the spins are disordered. In our test at 300 K, MnF₂, MnO and MnTe, and NiO and Fe₂O₃ with a U, came out at 0.7 to 1.4 times their measured conductivities, but Cr₂O₃ at 3.4 times.", "The strongest bonds set the cubic forces' share, which says little of a loosely held atom.", "The carriers' medians are weighted by the heat that each mode carries, and that of the free path needn't be the product of the other two. These medians follow whichever modes still carry the heat, so more scattering can raise them.", "Branches are counted from the lowest at each wavevector.", "The phonons' mesh has 105 wavevectors, and a listed mode's share of the heat is that of all its equivalent wavevectors together. The modes nearest Γ also stand for the longer waves that the mesh misses, so their shares, and those of the lowest frequencies, depend on the mesh. The four-phonon rates are sampled at random, so the lifetime and share of a mode that is scattered mostly that way can be far off.", "Tunnelling between branches is in the conductivity, and is left out of the shares of the heat and of the medians.", "An element's sites are numbered in the order in which the structure lists them.", "The heat capacity and the diffusivity too are the vibrations' alone.", "Wavevectors q are in the reciprocal axes of the conventional cell.", "The remaining notes are on the crystal's structure and ground state.", "In our tests on oxides of divalent Mn or Ni, the gap in r²SCAN with a U was mostly too narrow, by up to 1.8 eV.", "r²SCAN+U can choose the wrong magnetic order, or give one to a crystal that really has none."], "caution": "Some of these results are doubtful; see the notes after them.", "structure": {"cell": {"a": 6.782, "b": 11.174, "c": 5.011, "beta": 89.68}, "sites": [["Na", "4e", 0.0123, 0.1658, 0.2466], ["Li", "4e", 0.2386, 0.08, 0.7347], ["Ni", "4e", 0.4799, 0.1722, 0.266], ["P", "4e", 0.2561, 0.5817, 0.7263], ["O", "4e", 0.0433, 0.6244, 0.7633], ["O", "4e", 0.2826, 0.0417, 0.359], ["O", "4e", 0.3043, 0.5731, 0.4239], ["O", "4e", 0.3968, 0.6714, 0.8637], ["F", "4e", 0.29, 0.2118, 0.9622]], "relaxed_in": "r²SCAN+U (U = 2.4 eV on Ni)", "starting_structure": "a measured one from the Crystallography Open Database"}, "values": {"conductivity_W_per_m_K": 1.6, "conductivity_by_axis_W_per_m_K": {"a": 1.4, "b": 1.6, "c": 1.6}, "isotopically_pure_conductivity_W_per_m_K": 1.6, "conductivity_in_100_nm_grains_W_per_m_K": 1.5, "conductivity_by_axis_within_one_100_nm_grain_W_per_m_K": {"a": 1.4, "b": 1.6, "c": 1.6}, "frequency_below_which_heat_is_carried_in_100_nm_grains_cm-1": {"50%": 68, "90%": 331}, "percent_of_heat_by_the_lowest_three_branches_in_100_nm_grains": 61, "lattice_thermal_diffusivity_mm2_per_s": 0.45, "isochoric_heat_capacity_MJ_per_m3_K": 3.52, "heat_carriers": {"median_free_path_nm": 6.4, "median_speed_km_per_s": 3.3, "median_lifetime_ps": 1.8, "percent_of_heat_capacity_that_carries_half_the_heat": 0.49}, "frequency_below_which_heat_is_carried_cm-1": {"50%": 64, "90%": 293}, "percent_of_heat_by_frequency_cm-1": {"0 to 200": 85, "200 to 400": 7, "400 to 600": 2, "600 to 800": 0, "800 to 1000": 0, "1000 to 1200": 5}, "percent_of_heat_by_branch": {"1": 20, "2": 29, "3": 14, "4": 6, "5": 3, "6": 2, "7 to 108": 25}, "modes_that_carry_the_most_heat": [{"branch": 3, "at": "q = (1/5, 0, 0)", "equivalent_wavevectors": 2, "frequency_cm-1": 63, "speed_km_per_s": 6.0, "lifetime_ps": 2.9, "percent_of_heat": 5.2}, {"branch": 2, "at": "q = (1/5, 1/3, 0)", "equivalent_wavevectors": 4, "frequency_cm-1": 51, "speed_km_per_s": 3.6, "lifetime_ps": 4.2, "percent_of_heat": 4.7}, {"branch": 3, "at": "q = (0, 0, 1/7)", "equivalent_wavevectors": 2, "frequency_cm-1": 64, "speed_km_per_s": 6.5, "lifetime_ps": 2.2, "percent_of_heat": 4.4}, {"branch": 2, "at": "q = (0, 1/3, 0)", "equivalent_wavevectors": 2, "frequency_cm-1": 38, "speed_km_per_s": 3.8, "lifetime_ps": 5.6, "percent_of_heat": 4.4}, {"branch": 2, "at": "q = (0, 0, 1/7)", "equivalent_wavevectors": 2, "frequency_cm-1": 35, "speed_km_per_s": 3.6, "lifetime_ps": 6.5, "percent_of_heat": 4.0}, {"branch": 2, "at": "q = (0, 1/3, 1/7)", "equivalent_wavevectors": 4, "frequency_cm-1": 54, "speed_km_per_s": 3.8, "lifetime_ps": 2.9, "percent_of_heat": 3.7}, {"branch": 1, "at": "q = (1/5, 1/3, 0)", "equivalent_wavevectors": 4, "frequency_cm-1": 49, "speed_km_per_s": 3.3, "lifetime_ps": 2.9, "percent_of_heat": 2.8}, {"branch": 1, "at": "q = (0, 0, 1/7)", "equivalent_wavevectors": 2, "frequency_cm-1": 35, "speed_km_per_s": 3.7, "lifetime_ps": 3.4, "percent_of_heat": 2.3}], "heat_capacity_weighted_anharmonic_linewidth_percent_of_frequency": 7.9, "that_linewidth_without_four_phonon_scattering_percent": 4.6, "cubic_forces_at_classical_thermal_displacements_percent_of_harmonic": 21, "four_phonon_percent_of_heat_carrying_phonons_scattering": 27, "tunnelling_percent_of_conductivity": 51}, "ground_state": {"method": "r²SCAN+U", "program": "dft", "energy_above_hull_meV_per_atom": 0, "magnetic_order": "ferromagnetic", "kind_of_order_is_decided_in_this_method": false}, "notes_on_the_results": {"notes": ["The conductivity would be 26% higher without four-phonon scattering, and unchanged in the relaxation-time approximation.", "Our own correction for the longest sound waves, which phono3py's mesh samples poorly, gives 10% of the conductivity.", "The grains' walls are taken to scatter every phonon. The conductivity in grains includes 0.80 W/(m K) of tunnelling, which was calculated again with the walls' scattering added to the modes' widths. The values by axis within one grain include tunnelling.", "Tunnelling isn't calculated again for the mean values without four-phonon scattering and with one isotope of each element, but is held at 0.80 W/(m K).", "By the fitted force constants, the lowest optical mode at Γ is 69 cm⁻¹, with 65% of its kinetic energy on O (26% on O4 and 20% on O1) and 19% on Na; and the lowest mode of the waves that double the cell, at q = (0, 1/2, 0), is 52 cm⁻¹, with 32% of its kinetic energy on O, 28% on Ni, 14% on P and 13% on Na. A mode can be low because its atoms are heavy, so these shares needn't show which atom is held most loosely.", "At 600 K its phonons are strongly damped. Heat then also shifts their frequencies, which is left out, and can change the value by a third or more.", "A separate calculation of its harmonic spectrum, by frozen waves, found no imaginary mode at its own wavevectors.", "The remaining notes are on the crystal's structure and ground state.", "The magnetic order is undecided, since the lowest states are too close to rank with confidence.", "The gap depends on the order: in r²SCAN+U and on the same k-points, another state, with opposed spins and no net moment, has a gap that is 0.07 eV wider."]}, "run_times": {"this_property": ["Drawing of randomly displaced supercells: 4 s on 4 vCPUs (AMD EPYC).", "r²SCAN+U single point, 74 runs (spin-polarised): from 15 s (108 atoms, 2 k-points) to 91 s (180 atoms, 6 k-points) on 16 vCPUs, summing to 46 min.", "PBEsol+U single point (36 atoms, 24 k-points, spin-polarised): 16 s on 4 vCPUs (AMD EPYC).", "PBEsol+U single point (36 atoms, 108 k-points, spin-polarised): 37 s on 16 vCPUs (Intel Xeon).", "PBEsol+U relaxation (36 atoms, 24 k-points, spin-polarised, 6 steps): 18 s on 16 vCPUs (AMD EPYC).", "PBEsol+U single point with band energies, 2 runs (36 atoms, 108 k-points, spin-polarised): 24 s (bands at 17 k-points) and 37 s (bands at 77 k-points) on 16 vCPUs (AMD EPYC).", "PBEsol+U DFPT permittivity and Born charges with their ground state (36 atoms, 24 k-points, further k-points of its own for the field's response, spin-polarised): 2.4 min on 16 vCPUs (Intel Xeon).", "phono3py and FourPhonon, phonon Boltzmann transport with three-phonon scattering and randomly sampled four-phonon processes, after a fit of force constants to given forces (36 atoms, 105 three-phonon q-points): 25 min on 16 vCPUs (AMD EPYC).", "Together these used 20 vCPU-hours."]}}